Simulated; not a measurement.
{"formula": "Sc4Pb2N", "space_group": "I4/mmm", "property": "relaxed structure and formation energy", "method": {"name": "r²SCAN", "program": "our DFT code", "known_error": "On alloys and other crystals with few anions or none in our tests, it missed measured formation enthalpies by 0.05 eV per atom and volumes by 1.5% on average. Its competing phases and elements may have used any of our builds. Put on one zero, their energies agreed within 0.13 meV per atom in nine of ten, but about one magnetic run in fifty ended in another state."}, "notes": ["A learned potential took the relaxation's first steps, and DFT finished it. No distortion of lower symmetry was looked for, except any that an order of spins or orbitals brings, so the crystal may be unstable against one.", "The hull is built from a list of measured and predicted phases of these elements, in the same method. Most of those were relaxed by a learned potential and then loosely by DFT, which in a few left the potential's cell as it was.", "In our tests the cohesive energies of 22 transition metals missed by 0.4 eV per atom on average, and a compound carries its elements' errors in proportion.", "Without spin–orbit coupling, which lowers free atoms of Tl, Pb, Bi and Po, the cohesive energy is too high.", "The states at the Fermi level are averaged over about 0.1 eV.", "A label such as Sc1 counts that element's sites, in the structure's order.", "The formation energy is relative to hcp Sc (ferromagnetic in r²SCAN, unlike the real metal; the moments lower that metal by about 40 meV per Sc atom), fcc Pb and N₂ molecules.", "Our list of phases has no other structure of this formula, so none was compared."], "caution": "Some of these results are doubtful; see the notes after them.", "structure": {"cell": {"a": 4.41, "c": 15.055}, "sites": [["Sc", "4c", 0, 0.5, 0], ["Sc", "4e", 0, 0, 0.1515], ["Pb", "4e", 0, 0, 0.3531], ["N", "2a", 0, 0, 0]], "relaxed_in": "r²SCAN", "before_relaxation": {"source": "a calculated one from the Open Quantum Materials Database", "space_group": "I4/mmm", "cell": {"a": 4.428, "c": 15.109}, "sites": [["Sc", "4c", 0, 0.5, 0], ["Sc", "4e", 0, 0, 0.15], ["Pb", "4e", 0, 0, 0.3522], ["N", "2a", 0, 0, 0]]}}, "values": {"formation_energy_eV_per_atom": -1.053, "energy_above_hull_meV_per_atom": 0, "cohesive_energy_eV_per_atom": 4.84, "band_gap_eV": 0.0, "states_at_fermi_level_per_eV_per_atom": 0.65, "unenhanced_sommerfeld_coefficient_mJ_per_K2_per_mol_of_atoms": 1.54, "density_g_per_cm3": 6.9, "volume_Å3_per_atom": 20.91, "magnetic_order": "ferromagnetic", "kind_of_order_is_decided_in_this_method": false, "net_moment_μB_per_formula_unit": 0.59, "formation_energy_with_spin_orbit_eV_per_atom": -1.067, "band_gap_with_spin_orbit_eV": 0.0, "states_at_fermi_level_with_spin_orbit_per_eV_per_atom": 0.64, "dimensions_of_bonding": 3, "is_polar": false, "nearest_neighbours_Å": {"Sc–N": 2.2, "Sc–Pb": 3.04}, "neighbours": {"Sc1": "2 N at 2.20 Å (180° apart), 8 Sc (4 at 3.12 and 4 at 3.17 Å) and 4 Pb at 3.12 Å", "Sc2": "1 N at 2.28 Å, 5 Pb (1 at 3.04 and 4 at 3.12 Å) and 4 Sc at 3.17 Å", "Pb": "9 Sc (1 at 3.04 and 8 at 3.12 Å)", "N": "6 Sc (4 at 2.20 and 2 at 2.28 Å) [NSc₆ octahedron]"}, "lowest_mixture_of_other_formulas": [{"formula": "Sc5Pb3", "space_group": "P6_3/mcm", "share_of_atoms": 0.381, "formation_energy_eV_per_atom": -0.597, "structure_is_from": "the Materials Project"}, {"formula": "Sc4Pb3", "space_group": "I-43d", "share_of_atoms": 0.333, "formation_energy_eV_per_atom": -0.58, "structure_is_by_analogy": true}, {"formula": "ScN", "space_group": "Fm-3m", "share_of_atoms": 0.286, "formation_energy_eV_per_atom": -2.18, "structure_is_from": "the Materials Project"}], "energy_above_that_mixture_meV_per_atom": -10}, "notes_on_the_results": {"notes": ["The values with spin–orbit coupling rest on a further run, with no atom moved and the spins started along c. All the others leave it out. In our tests on six compounds, our DFT code and VASP differed by 0.01 eV per atom on average in the coupling's effect on the formation energy. The coupling's change in the states at the Fermi level is only rough, above all near a band's edge, since its tetrahedra aren't corrected for the bands' curvature.", "The relaxed crystal is itself among the listed phases, one from OQMD.", "The magnetic order is undecided, since the lowest states are too close to rank with confidence. DFT often gives a metal weak moments that the real one lacks, so this one's may not be real."]}, "run_times": {"relaxation_and_ground_state": ["The learned potential PET-MAD, first guess at the structure, which DFT may not use (7 atoms): 20 s on 4 vCPUs (Intel Xeon).", "Our DFT code, r²SCAN single point, 12 runs: from 8 s (7 atoms, 64 k-points, spin-polarised) to 33 s (7 atoms, 576 k-points, spin-polarised) on 4 vCPUs (Intel Xeon), summing to 3.2 min.", "Our DFT code, r²SCAN single point (14 atoms, 128 k-points, spin-polarised, light settings): 12 s on 16 vCPUs (Intel Xeon).", "Our DFT code, r²SCAN relaxation, 2 runs (7 atoms): 6 s (576 k-points, 4 steps) and 17 s (288 k-points, spin-polarised, 6 steps) on 16 vCPUs (Intel Xeon).", "Our DFT code, r²SCAN single point with band energies (7 atoms, 576 k-points, bands at 172 k-points, spin-polarised): 23 s on 16 vCPUs (Intel Xeon).", "Our DFT code, r²SCAN single point with density of states (7 atoms, 147 k-points, 1,176-point k-mesh for the density of states, spin-polarised): 9 s on 16 vCPUs (Intel Xeon).", "Our DFT code, r²SCAN+SOC single point with density of states (7 atoms, 147 k-points, 1,176-point k-mesh for the density of states): 27 s on 16 vCPUs (Intel Xeon).", "Together these used 39 vCPU-minutes."]}}